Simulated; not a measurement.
{"formula": "KCl", "space_group": "Fm-3m", "property": "refractive index and optical absorption", "method": {"name": "r²SCAN+rVV10 by independent particles, moved to HSE06's gap, without excitons, local fields, phonons or spin–orbit coupling", "program": "dft", "known_error": "In our tests on 54 crystals with direct gaps over 1.2 eV, it missed the refractive index measured below the gap by 3% on average, while Abbe numbers were about a quarter too high, and absorption near the edge was often only half the measured."}, "notes": ["The onsets rest on HSE06's gap, which is too narrow in such halides, and leave out excitons, which lower a real edge and so take back part of that error. In our tests on five, that gap lay from 1.5 eV under the measured edge of absorption to 0.3 above it.", "The remaining notes are on the crystal's structure and ground state.", "The gap of a halide in r²SCAN+rVV10 is typically 25 to 35% too narrow, by our tests."], "caution": "The crystal's structure or ground state is in some doubt; see the notes after the results.", "structure": {"cell": {"a": 6.235}, "sites": [["K", "4a", 0, 0, 0], ["Cl", "4b", 0.5, 0.5, 0.5]], "relaxed_in": "r²SCAN+rVV10", "starting_structure": "a measured one from the Crystallography Open Database"}, "values": {"refractive_index_at_long_wavelengths": 1.54, "electronic_permittivity": 2.38, "refractive_index_at_589_nm": 1.56, "abbe_number": 51, "onset_of_direct_absorption_at_1_per_μm_eV": 6.61, "onset_above_band_gap_eV": 0.01, "onset_of_direct_absorption_at_10_per_μm_eV": 7.32, "direct_absorption_at_589_nm_per_μm": 0, "efficiency_of_an_ideal_solar_cell_0.5_μm_thick_by_direct_absorption_percent": 0.0}, "measured": ["The measured optical gap is 7.8 eV, at an unstated temperature, from the lowest absorption peak, taken here to be of the form with space group Fm-3m (quoted by Onishi and Fu, arXiv:2406.06783, 2024).", "The measured electronic permittivity is 2.19 (quoted by Onishi and Fu, arXiv:2406.06783, 2024).", "The measured refractive index is 1.476, for light of 1,768 nm, at 293 K (quoted by Durvasula and Murarka, GACIAC HB-84-01, 1984).", "A measured optical gap includes the effect of vibrations, which usually narrow it, by as much as 1 eV in the widest gaps. The exciton's binding lowers it too, and only some calculations include that. It can lie above a calculated one where the gap is indirect or forbidden, or where it is read from a Tauc plot, which depends on the kind of transition that is assumed.", "An index that is measured with visible or near-infrared light lies above its long-wavelength limit, and the more so the nearer the light is to the gap.", "Measured: electronic permittivity 2.13 (rock-salt, square of optical refractive index).", "Measured: electronic permittivity 2.23.", "Measured: electronic permittivity 2.1 (NaCl type, infrared reflectivity oscillator fit).", "Measured: refractive index 1.4904 (sylvine, at 589.3 nm, 298 K).", "Measured: refractive index 1.454 (at 10600 nm).", "Measured: refractive index 1.49 (at 1064 nm)."], "ground_state": {"method": "r²SCAN+rVV10", "program": "dft", "energy_above_hull_meV_per_atom": 0, "magnetic_order": "none"}, "notes_on_the_results": {"notes": ["Every transition is moved up by 0.79 eV, which makes the least direct gap 6.60 eV, as in HSE06. That is also its band gap.", "The transition across r²SCAN+rVV10's least direct gap, at Γ, is allowed: its Kane energy 2|p|²/m is 6.95 eV, as a mean over polarisations. That is summed over the 3 transitions within about 0.03 eV of the lowest.", "Up to 14 eV, the mean ε₂, smoothed, has peaks of 4.3 at 9.3 eV and 4.9 at 11.9 eV.", "The remaining notes are on the crystal's structure and ground state.", "Learned potentials relaxed some other structures of this formula and put them higher, and DFT didn't calculate them, so one may still be lower."]}, "run_times": {"this_property": ["HSE06 single point with band energies (2 atoms, 5×5×5 k-mesh, bands at 3 k-points): 5 s on 16 vCPUs (Intel Xeon).", "r²SCAN+rVV10 single point with independent-particle optics, 2 runs (2 atoms, 7×7×7 k-mesh): 4 s (1 k-point for the optics, 8 empty bands) and 6 s (13 empty bands) on 4 vCPUs (AMD EPYC).", "Together these used 2.0 vCPU-minutes."]}}